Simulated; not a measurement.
{"series": "A molecule breaks one of a surface atom's bonds (the etchant: Cl₂; the proton's relay: none; the surface: Si(110), with one H on each top Si atom; the site: 1; the bond: to *Si (a back bond); the atom's bonds to the solid: 3)", "what_changes": "the atom's end groups", "about": "These values are gathered from the members' own records, and the series may have further members that aren't given here. A pair of members is compared in the methods that have both. The methods disagree on it if two put it in opposite orders, each by more than any stated margin, and it's otherwise too close to tell if one is within that margin. Signs are counted likewise. A percentage is null where the mean size is within the margin. Agreement between methods doesn't show that they're right.", "quantities": [{"quantity": "the reaction energy, in eV", "methods_and_checks": ["Plane-wave PAW DFT on slabs in VASP 6.6.1, with no zero-point terms. A learned potential proposed the structures, r²SCAN+rVV10 converged them, and any other method is a single point on those. Where 17 saddles from the same search were set against experiments, mostly for small molecules on silicon and metals, r²SCAN+rVV10's energy from the gas was off by 0.38 eV on average (70% of their mean size), and too low in 16. Against seven measured activation energies of eliminations from silanes, halodisilanes and germanes in the gas, r²SCAN+rVV10 with zero-point terms was off by 0.18 eV on average (8%), and missed our mark on the changes between like reactions (0.28 eV off, or about 100% of their mean size). On those molecules ωB97M-V (7%) and CCSD(T) (5%) met our marks. The highest step of one atom's removal didn't predict the measured activation energies of eight whole etches of Si and SiO₂, and missed our mark. Three of those, all by halogens or their atoms, had a stage for which no path to a stable product was found, and the other five were off by 0.8 eV on average (about 80%). These checks, and any counts of repeated searches, are from calculations in our DFT code, another code. The quickest 26 of 28 steps that were searched afresh in both codes had the same sort of outcome, though in one a search found only a part of the path. Their r²SCAN+rVV10 barriers and other energies differed by a mean 0.018 eV (under 2%), and by at most 0.05 eV but for two reaction energies (0.13 and 0.28 eV), whose searches probably found different products. The other 2 weren't compared. RPBE has no dispersion term, so can put a state that dispersion binds, as it does a large adsorbed molecule, far too high. The methods' agreement is therefore also counted without it."], "members": [{"member": "Cl", "note": "Its own record lists a doubt. A search for the etchant's first reaction there has a record of its own.", "r²SCAN+rVV10": -2.45, "HSE06-D3(BJ)": -2.33, "rev-vdW-DF2": -2.3, "RPBE": -1.63}, {"member": "H", "note": "Its own record lists a doubt. A search for the etchant's first reaction there has a record of its own.", "r²SCAN+rVV10": -2.51, "HSE06-D3(BJ)": -2.43, "rev-vdW-DF2": -2.36, "RPBE": -1.63}], "agreement": {"margin": 0.03, "all methods but RPBE": {"on_each_member's_sign": {"agree": 2, "disagree": 0}, "on_each_pair's_order": {"agree": 1, "disagree": 0}}, "all methods": {"on_each_member's_sign": {"agree": 2, "disagree": 0}, "on_each_pair's_order": {"agree": 0, "disagree": 0, "too_close_to_tell": 1}}, "HSE06-D3(BJ) against r²SCAN+rVV10": {"on_each_member's_sign": {"agree": 2, "disagree": 0}, "on_each_pair's_order": {"agree": 1, "disagree": 0}, "mean_difference": 0.1, "mean_absolute_difference_as_percent_of_the_mean_size": 4.0, "mean_absolute_difference_in_changes_between_members_as_percent_of_their_mean_size": 66.7}, "rev-vdW-DF2 against r²SCAN+rVV10": {"on_each_member's_sign": {"agree": 2, "disagree": 0}, "on_each_pair's_order": {"agree": 1, "disagree": 0}, "mean_difference": 0.15, "mean_absolute_difference_as_percent_of_the_mean_size": 6.0, "mean_absolute_difference_in_changes_between_members_as_percent_of_their_mean_size": 0.0}, "RPBE against r²SCAN+rVV10": {"on_each_member's_sign": {"agree": 2, "disagree": 0}, "on_each_pair's_order": {"agree": 0, "disagree": 0, "too_close_to_tell": 1}, "mean_difference": 0.85, "mean_absolute_difference_as_percent_of_the_mean_size": 34.3, "mean_absolute_difference_in_changes_between_members_as_percent_of_their_mean_size": 100.0}}}]}